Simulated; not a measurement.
{"formula": "La5Pt2Ag", "space_group": "I4/mcm", "property": "magnetic ground state among collinear orders", "method": {"name": "r²SCAN", "program": "dft", "known_error": "On metals with no moment on V to Ni or in an f shell in our tests, it told rightly whether a magnet has a net moment or is an antiferromagnet in 4 of 7, gave moments to 7 of 18 that have no magnetic order, and made weak magnets' moments several times too large. Its competing phases and elements may have used any of our builds. Put on one zero, their energies agreed within 0.13 meV per atom in nine of ten, but about one magnetic run in fifty ended in another state."}, "notes": ["The moments are spins alone, and a site's is that within a sphere whose radius is about 0.4 of its atom's shortest bond.", "A label such as La1 counts that element's sites, in the structure's order.", "The values with spin–orbit coupling rest on a further run, with no atom moved and the spins started along c. All the others leave it out."], "caution": "Some of these results are doubtful; see the notes after them.", "structure": {"cell": {"a": 8.198, "c": 13.948}, "sites": [["La", "4c", 0, 0, 0], ["La", "16l", 0.1594, 0.6594, 0.1377], ["Pt", "8h", 0.3637, 0.8637, 0], ["Ag", "4a", 0, 0, 0.25]], "relaxed_in": "r²SCAN", "starting_structure": "a calculated one from the Alexandria database"}, "values": {"magnetic_order": "ferromagnetic", "kind_of_order_is_decided_in_this_method": true, "net_moment_μB_per_formula_unit": 1.2, "magnetisation_T": 0.06, "site_moments_μB": {"La1": -0.04, "La2": 0.09, "Ag": 0.06}, "spin_polarisation_at_fermi_level_percent": -1, "with_spin_orbit": {"net_spin_moment_μB_per_formula_unit": 1.18}, "without_it_on_the_same_k_points": {"net_spin_moment_μB_per_formula_unit": 1.28}, "list_of_orders": [{"order": "parallel spins", "energy_meV_per_magnetic_atom": 0}, {"order": "no moments", "energy_meV_per_magnetic_atom": 9.3}]}, "ground_state": {"method": "r²SCAN", "program": "dft", "energy_above_hull_meV_per_atom": 36}, "notes_on_the_results": {"notes": ["By their coarse meshes of k-points, the list's energies can be several meV off.", "The polarisation is averaged over about 0.1 eV, and is negative since it favours the minority spin.", "DFT often gives a metal weak moments that the real one lacks, so this one's may not be real.", "This is the lowest state found from eight collinear starts. The list's distances and energies, per magnetic atom, are from rougher runs with fewer k-points, on the structure relaxed from parallel spins. With the full k-points, and relaxed only where that promised a gain, the best other state lies 9.7 meV per magnetic atom higher. The atoms that count as magnetic here are 4/5 of the La and all of the Ag."]}}